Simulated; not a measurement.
{"formula": "SrScPt", "space_group": "P4/nmm", "property": "Bader charges", "method": {"name": "r²SCAN, with Bader's analysis of the density", "program": "our DFT code", "known_error": "In our tests on over 100 crystals, our DFT code's and VASP's mean charges of an element differed by 0.01 e in the median, and by about 0.3 e at most, in perchlorates, where our DFT code's match a calculation with all the electrons."}, "notes": ["A Bader charge is not an oxidation state: in a salt it's usually smaller, and in an alloy it also counts how the atoms share the space.", "Our own script averages the atoms' charges, and gives any maximum of the density on a bond between two like atoms of a non-metal or metalloid to those atoms.", "Electrons between the atoms, as in an electride, count as an atom's unless the density has a maximum there.", "The values leave out spin–orbit coupling."], "structure": {"origin_choice": 2, "cell": {"a": 4.532, "c": 7.922}, "sites": [["Sr", "2c", 0.25, 0.25, 0.3546], ["Sc", "2a", 0.75, 0.25, 0], ["Pt", "2c", 0.25, 0.25, 0.8107]], "relaxed_in": "r²SCAN", "starting_structure": "a calculated one from the Open Quantum Materials Database"}, "values": {"mean_charges_e": {"Sr": 1.27, "Sc": 1.48, "Pt": -2.74}, "mean_basin_volumes_Å3": {"Sr": 23.4, "Sc": 12.4, "Pt": 45.6}}, "ground_state": {"method": "r²SCAN", "program": "our DFT code", "energy_above_hull_meV_per_atom": 5, "magnetic_order": "none"}, "run_times": {"this_property": ["Our DFT code, r²SCAN single point with Bader charges (6 atoms, 512 k-points): 18 s on 4 vCPUs (AMD EPYC)."]}}